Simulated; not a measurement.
{"formula": "ScFe2Al10", "space_group": "Cmcm", "property": "magnetic ground state among collinear orders", "method": {"name": "r²SCAN", "program": "dft", "known_error": "On metals of V to Ni other than oxides and halides in our tests, it told rightly whether a magnet has a net moment or is an antiferromagnet in 82 of 96, made strong magnets' net moments 14% too large on average, and gave moments to 13 of 22 that have no magnetic order. Its competing phases and elements may have used any of our builds. Put on one zero, their energies agreed within 0.13 meV per atom in nine of ten, but about one magnetic run in fifty ended in another state."}, "notes": ["r²SCAN puts the magnetic metals Cr, Fe and Co too low in energy beside many of their compounds, so one that has been made can seem unstable, most of all where that element is among its competing phases."], "structure": {"cell": {"a": 8.812, "b": 10.002, "c": 8.792}, "sites": [["Sc", "4c", 0, 0.1306, 0.25], ["Fe", "8d", 0.25, 0.25, 0], ["Al", "8e", 0.2272, 0, 0], ["Al", "8f", 0, 0.1538, 0.5957], ["Al", "8f", 0, 0.3729, 0.0483], ["Al", "8g", 0.1524, 0.6294, 0.25], ["Al", "8g", 0.2236, 0.3585, 0.25]], "relaxed_in": "r²SCAN", "starting_structure": "a calculated one from the Alexandria database"}, "values": {"magnetic_order": "none", "kind_of_order_is_decided_in_this_method": true, "net_moment_μB_per_formula_unit": 0.0}, "ground_state": {"method": "r²SCAN", "program": "dft", "energy_above_hull_meV_per_atom": 20}, "notes_on_the_results": {"notes": ["No lower state came from starting with parallel or opposed spins."]}}